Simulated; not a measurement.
{"formula": "K2LiAlP2", "space_group": "Ibam", "property": "point defect", "of": {"defect": "Al on Li's site"}, "method": {"name": "r²SCAN supercell at one k-point, searched from several starting structures in PBEsol, corrected for its size, and set against HSE06's band edges", "program": "VASP 6.6.1, with our DFT code for the band edges and the permittivity, and pydefect 0.10.1 for the correction"}, "notes": ["Charges from +2 to −2 were calculated, in a supercell of 60 atoms whose images lie 12.1 Å apart. There, at one mean-value k-point, away from Γ, VASP relaxed 18 defect structures with PBEsol, and then, with r²SCAN, the best at each charge that the defect held. A relaxation stops, often at its first step in the second functional, once it is predicted to gain under 4 meV more in the first or 8 meV in the second, and that gain is counted. One that runs out of steps may have up to 50 meV left. The size correction (after Kumagai and Oba) uses a static permittivity of 8.3 to 11.1 by axis.", "The remaining notes are on the crystal's structure and ground state.", "The gap in r²SCAN is typically 20 to 30% too narrow, by our tests."], "caution": "Some of these results are doubtful; see the notes after them.", "values": {"host_band_gap_eV": 2.64, "stable_charges": [2, 1, 0], "transition_levels": [{"charges": "+2/+1", "above_valence_band_eV": 1.86, "below_conduction_band_eV": 0.79}, {"charges": "+1/0", "above_valence_band_eV": 2.33, "below_conduction_band_eV": 0.32, "kind": "probably a shallow donor"}], "formation_energy_with_fermi_level_at_valence_band_top_eV": {"+2": -1.76, "+1": 0.1, "0": 2.42}, "formation_energy_with_fermi_level_in_mid_gap_eV": 0.88, "growth_for_these_energies": {"favours_the_defect": "most", "chemical_potentials_from_elements_at_0_K_eV": {"Al": 0.0, "Li": -0.83}, "in_equilibrium_with": ["elemental Al", "solid K₃Al₂P₃ (structure by analogy)"]}, "opposite_growth": {"chemical_potentials_from_elements_at_0_K_eV": {"Al": -1.69, "Li": -0.75}, "in_equilibrium_with": ["solid Li₃P from the Materials Project", "solid K₅P₄ (structure by analogy)", "solid KLi₂P (structure by analogy)"], "adds_to_formation_energy_eV": 1.77}, "unpaired_electrons": {"+2": 0, "+1": 1, "0": null}, "capture_of_a_carrier": {"charge_before": 1, "captures": "hole", "zero_phonon_line_eV": 1.86, "relaxation_energy_eV": 0.26, "mean_phonon_energy_meV": 34, "huang_rhys_factor": 7.7, "classical_barrier_to_nonradiative_capture_eV": 2.43, "emission_peak_if_radiative_eV": 1.6, "emission_width_at_300_K_eV": 0.29}}, "structure": {"cell": {"a": 6.145, "b": 14.741, "c": 6.092}, "sites": [["K", "8j", 0.2265, 0.1741, 0], ["Li", "4a", 0, 0, 0.25], ["Al", "4b", 0.5, 0, 0.25], ["P", "8j", 0.2207, 0.4114, 0]], "relaxed_in": "r²SCAN", "starting_structure": "a calculated one from the Materials Project"}, "ground_state": {"method": "r²SCAN", "program": "our DFT code", "energy_above_hull_meV_per_atom": 0, "magnetic_order": "none"}, "notes_on_the_results": {"notes": ["Aligned by the mean electrostatic potential, HSE06's valence-band top lies 0.31 eV below r²SCAN's, and its conduction-band bottom 0.05 eV above r²SCAN's, whose gap is 2.28 eV with the supercell's settings. Unless it is said below, a deep level stays put while those edges move, so its depth changes by that edge's shift.", "At a charge of 0 the electron has a wide orbital made of the band's own states, so that electron's energy is counted from the conduction-band bottom, and moves with it from r²SCAN to HSE06.", "At a charge of +2, it has 4 P at 2.47 Å, 2 Li at 3.11 Å and 2 Al at 3.11 Å, where Li had 4 P at 2.64 Å, 2 Li at 3.05 Å and 2 Al at 3.07 Å. At a charge of +1, with one unpaired electron, it has 4 P at 2.50 Å, 2 Li at 3.12 Å and 2 Al at 3.12 Å, where Li had 4 P at 2.64 Å, 2 Li at 3.05 Å and 2 Al at 3.07 Å. At a charge of 0, it has 4 P at 2.56 Å, 2 Li at 3.12 Å and 2 Al at 3.14 Å, where Li had 4 P at 2.64 Å, 2 Li at 3.05 Å and 2 Al at 3.07 Å.", "At a charge of +1 the defect can capture a hole from the valence-band top, which frees 1.86 eV. The atoms then move, by 1.4 amu^½ Å in mass-weighted distance, and give 0.26 eV to phonons, so the emission peaks at 1.60 eV. Of that relaxation, 0.14 eV is the correction for the cell's size, mostly for the ions' polarisation beyond it. The motion and its forces are only those within the cell. By the forces that set off that motion, the phonons' mean energy is 34 meV, and so the Huang–Rhys factor is 7.7. That makes the band 0.22 eV wide at half its height in the cold, and 0.29 eV at 300 K. The two states' parabolas cross 2.4 eV up, which is the classical barrier to capture without light. Any error in HSE06's gap passes into these energies. Stiff modes rule the phonons' mean energy, so the Huang–Rhys factor is a lower bound. In our tests in GaN, this method's emission peaks were 0.15 to 0.9 eV too low.", "The spin isn't settled, since with two unpaired electrons the charge of 0 lies only about 0.01 eV higher than with none.", "With the Fermi level at the valence-band top, the formation energy is 5.13 eV at a charge of −1 and 8.42 eV at −2. By these runs those charges are never stable, and in a larger cell the defect may not keep them.", "With the Fermi level less than 0.88 eV above the valence-band top its energy is below zero, so it would form until it had pushed the Fermi level back.", "The level (+1/0) is probably shallow, since nearly all of its depth is the correction for the cell's size. Each charge's spin was chosen at a k-point that splits degenerate levels, and in PBEsol unless another came close there, so a higher one may be the true one. Only the nearest neighbours are listed, so longer bonds may be left out. HSE06 often makes so wide a gap too narrow, by a few tenths of an eV or, in the widest, by over 2 eV, so levels may lie further from one edge or both than is given, and one just inside the true gap may be missed. The edges' error also passes into the formation energies of charged states, and of those with a shallow or localised carrier."], "on_the_method": {"known_error": "This sort of defect wasn't checked systematically, but donors' levels deeper than 0.1 eV were 0.4 eV from measured ones on average, and anion vacancies' 0.6 eV; formation energies were 0.5 eV off for Schottky and Frenkel pairs, nearly all in halides, and a like calculation of neutral oxygen vacancies was 0.8 eV off."}}, "run_times": {"this_property": ["Our DFT code, r²SCAN single point (12 atoms, 32 k-points): 4 s on 4 vCPUs (AMD EPYC).", "Our DFT code, HSE06 single point with band energies (12 atoms, 32 k-points, bands at 8 k-points): 2.7 min on 16 vCPUs (Intel Xeon).", "Our DFT code, r²SCAN single point with band energies (12 atoms, 64 k-points, bands at 4 k-points): 10 s on 4 vCPUs (Intel Xeon).", "Our DFT code, r²SCAN DFPT Γ-point phonons, permittivity and Born charges with their ground state (12 atoms, 64 k-points, further k-points of its own for the field's response): 33 s on 4 vCPUs (AMD EPYC).", "pydefect, finite-size charge corrections, 18 runs: 1 to 4 s each on 4 vCPUs (AMD EPYC), summing to 45 s.", "Its runs, timed or not, include those on the perfect crystal, and any on an element, but not those behind its hull of competing phases."]}}